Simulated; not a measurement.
{"formula": "Ba3W2O9", "space_group": "R-3c", "property": "point defect", "of": {"defect": "N on O's site", "site": ["O", "36f", -0.0014, 0.1604, 0.0897]}, "method": {"name": "HSE06 supercell at one k-point, with the atoms held where r²SCAN left them after a search in PBEsol, and corrected for its size", "program": "VASP 6.6.1, with our DFT code for the band gap and the permittivities, and pydefect 0.10.1 for the correction", "known_error": "Only two deep acceptors' levels were checked, which were 0.06 and 0.13 eV deeper than measured."}, "notes": ["In such a compound of W, HSE06's gap may be too wide as well as too narrow, and the levels' depths err with it.", "The remaining notes are on the crystal's structure and ground state.", "In a wide-gap oxide of Ti, V, Nb, Ta, Mo or W, the gap in r²SCAN is typically 0 to 15% below the measured edge of absorption, by our tests."], "caution": "Some of these results are doubtful; see the notes after them.", "structure": {"cell": {"a": 10.158, "c": 13.996}, "sites": [["Ba", "18e", 0.3291, 0, 0.25], ["W", "12c", 0, 0, 0.145], ["O", "18e", 0.8549, 0, 0.25], ["O", "36f", -0.0014, 0.1604, 0.0897]], "relaxed_in": "r²SCAN", "starting_structure": "a measured one from the Crystallography Open Database"}, "values": {"host_band_gap_eV": 5.01, "stable_charges": [3, 1, -1], "further_charges_may_be_stable": true, "transition_levels": [{"charges": "+3/+1", "above_valence_band_eV": 1.6, "below_conduction_band_eV": 3.41}, {"charges": "+1/-1", "above_valence_band_eV": 1.9, "below_conduction_band_eV": 3.11}]}, "ground_state": {"method": "r²SCAN", "program": "our DFT code", "energy_above_hull_meV_per_atom": 0, "magnetic_order": "none"}, "notes_on_the_results": {"notes": ["Charges from +3 to −1 were calculated, in a supercell of 56 atoms whose images lie 10.2 Å apart. There, at one mean-value k-point, away from Γ, VASP relaxed 15 defect structures with PBEsol, and then, with r²SCAN, the best at each charge that the defect held. A relaxation stops, often at its first step in the second functional, once it is predicted to gain under 4 meV more in the first or 8 meV in the second, and that gain is counted. One that runs out of steps may have up to 50 meV left. The size correction (after Kumagai and Oba) uses a static permittivity of 17.2 to 18.2 by axis. Of two sites it is on the one that is lowest at a charge of −1, by 0.25 eV in PBEsol. Its other charges were started only there, and on another site its levels may differ.", "VASP then ran HSE06 on five of the defect's structures and on the perfect cell, with the atoms held. Those are the states that were stable in r²SCAN or might become so, and the hybrid hasn't tested any other charge. The valence-band top is the perfect cell's highest level, moved by r²SCAN's step from its k-point to the true top, and the gap of 5.0 eV is HSE06's by our DFT code. These values leave out spin–orbit coupling, which narrows the ground state's gap by 0.05 eV.", "As the Fermi level rises through the gap, the defect's charge goes from +3 to +1, then −1. (+3/+1) lies 1.60 eV above the valence-band top and 3.41 eV below the conduction-band bottom. It takes more than one electron at once (negative U), and there the charge +2 lies 0.22 eV higher. (+1/−1) lies 1.90 eV above the valence-band top and 3.11 eV below the conduction-band bottom. It takes more than one electron at once (negative U), and there the charge 0 lies 0.39 eV higher.", "Counting from the valence-band top, the study from r²SCAN's energies, in the same gap, has (+3/+1) at 1.59 eV; (+1/−1) at 1.78 eV.", "At a charge of −1, it has 1 W at 1.77 Å, where O had 1 W at 1.81 Å. At a charge of +1, it has 1 O at 1.52 Å and 1 W at 1.89 Å, where O had 1 W at 1.81 Å, and lies 0.8 Å off the site. At a charge of +3, with two unpaired electrons and 87% of the atoms' spin on one N and one O, it has 1 O at 1.26 Å, where O had 1 W at 1.81 Å (of which 1 W is now 2.28 Å away), and lies 0.9 Å off the site, and one O atom has moved 0.8 Å towards the defect's site.", "At a charge of +3, HSE06 leaves a force of 0.7 eV/Å, net of any in the perfect cell, on an atom, so that state might gain up to some tenths of an eV by relaxing.", "No charge more positive than +3 was calculated, though it may reach one, so a level may be missing. Each charge's spin was chosen in PBEsol, at a k-point that splits degenerate levels, so a higher one may be the true one. Only the nearest neighbours are listed, so longer bonds may be left out."]}, "run_times": {"this_property": ["Our DFT code, HSE06 single point with band energies (28 atoms, 3×3×3 k-mesh, bands at 2 k-points): 1.7 min on 16 vCPUs (AMD EPYC).", "Our DFT code, r²SCAN single point with band energies (28 atoms, 54 k-points, bands at 4 k-points): 16 s on 4 vCPUs (AMD EPYC).", "Our DFT code, r²SCAN DFPT Γ-point phonons, permittivity and Born charges with their ground state (28 atoms, 3×3×3 k-mesh, further k-points of its own for the field's response): 56 s on 16 vCPUs (AMD EPYC).", "pydefect, finite-size charge corrections, 20 runs: 2 to 3 s each on 4 vCPUs (AMD EPYC), summing to 44 s.", "Its runs, timed or not, include those on the perfect crystal, and the semilocal search for the defect's structures."]}}